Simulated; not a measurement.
{"formula": "In3GaAs4", "space_group": "P-43m", "property": "point defect", "of": {"defect": "In on Ga's site"}, "method": {"name": "r²SCAN+rVV10 supercell at one k-point, searched from several starting structures in PBEsol, corrected for its size, and set against HSE06's band edges", "program": "VASP 6.6.1, with our DFT code for the band edges and the permittivity, and pydefect 0.10.1 for the correction", "known_error": "This sort of defect wasn't checked systematically, but donors' levels deeper than 0.1 eV were 0.4 eV from measured ones on average, and anion vacancies' 0.6 eV; formation energies were 0.5 eV off for Schottky and Frenkel pairs, nearly all in halides, and a like calculation of neutral oxygen vacancies was 0.8 eV off."}, "notes": ["An electron that might trap itself beside it wasn't sought. Only the nearest neighbours are listed, so longer bonds may be left out."], "caution": "Some of these results are doubtful; see the notes after them.", "values": {"host_band_gap_eV": 0.58, "stable_charges": [0], "transition_levels": [], "formation_energy_with_fermi_level_at_valence_band_top_eV": {"0": -0.12}, "formation_energy_with_fermi_level_in_mid_gap_eV": -0.12, "growth_for_these_energies": {"favours_the_defect": "most", "chemical_potentials_from_elements_at_0_K_eV": {"In": 0.0, "Ga": -0.16}, "in_equilibrium_with": ["the phases into which the crystal would decompose, in its place", "solid InAs from the Materials Project"]}}, "structure": {"cell": {"a": 5.973}, "sites": [["In", "3c", 0, 0.5, 0.5], ["Ga", "1a", 0, 0, 0], ["As", "4e", 0.2395, 0.2395, 0.2395]], "relaxed_in": "r²SCAN+rVV10", "starting_structure": "an ordered model of a disordered alloy, made by putting other elements into a structure from the Materials Project or the Crystallography Open Database and relaxing it with the learned potential PET-OMat"}, "ground_state": {"method": "r²SCAN+rVV10", "program": "our DFT code", "energy_above_hull_meV_per_atom": 15, "magnetic_order": "none"}, "notes_on_the_results": {"notes": ["Its formation energy is below zero at every Fermi level, so either the crystal takes up this defect in bulk, or a competing phase that would limit it isn't listed.", "Charges from +2 to −2 were calculated, in a supercell of 48 atoms whose images lie 10.3 Å apart. There, at one mean-value k-point, away from Γ, VASP relaxed twelve defect structures with PBEsol, and then, with r²SCAN+rVV10, the best at each charge that the defect held. A relaxation stops, often at its first step in the second functional, once it is predicted to gain under 4 meV more in the first or 8 meV in the second, and that gain is counted. One that runs out of steps may have up to 50 meV left. The size correction (after Kumagai and Oba) uses a static permittivity of 14.5, from our DFT code's perturbation theory with r²SCAN. That functional gives this crystal a direct gap of only 0.28 eV, so the permittivity is a rough one, from a coarse k-mesh that avoids the points of high symmetry.", "Aligned by the mean electrostatic potential, HSE06's valence-band top lies 0.14 eV below r²SCAN+rVV10's, and its conduction-band bottom 0.18 eV above r²SCAN+rVV10's, whose gap is 0.26 eV with the supercell's settings. Unless it is said below, a deep level stays put while those edges move, so its depth changes by that edge's shift.", "The defect is neutral at every Fermi level, with no level in the gap.", "At a charge of 0, it has 4 As at 2.63 Å, where Ga had 4 As at 2.48 Å.", "These energies put the crystal 15 meV per atom above its competing phases of other formulas, which is within the functional's error, so it is taken as level with them, which narrows the chemical potentials' range or fixes them.", "The remaining notes are on the crystal's structure and ground state.", "In r²SCAN+rVV10, a gap as narrow as this crystal's is often half the real one, or less."]}, "run_times": {"this_property": ["Our DFT code, r²SCAN single point, 2 runs (8 atoms): 9 s (54 k-points) and 15 s (256 k-points) on 4 vCPUs (Intel Xeon).", "Our DFT code, r²SCAN single point with band energies, 4 runs (8 atoms): from 9 s (5×5×5 k-mesh, bands at 4 k-points) to 16 s (108 k-points, bands at 51 k-points) on 4 vCPUs, summing to 47 s.", "Our DFT code, HSE06 single point with band energies, 2 runs (8 atoms, 5×5×5 k-mesh): 37 s (bands at 1 k-point) and 44 s (bands at 3 k-points) on 16 vCPUs (AMD EPYC).", "Our DFT code, r²SCAN DFPT permittivity and Born charges with their ground state (8 atoms, 54 k-points): 3.3 min on 4 vCPUs (Intel Xeon).", "Our DFT code, r²SCAN DFPT Γ-point phonons with their ground state (8 atoms, 54 k-points): 17 min on 4 vCPUs (Intel Xeon).", "pydefect, finite-size charge corrections, 11 runs: 2 to 4 s each on 4 vCPUs (Intel Xeon), summing to 28 s.", "Its runs, timed or not, include those on the perfect crystal, and any on an element, but not those behind its hull of competing phases."]}}